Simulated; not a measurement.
{"formula": "AlO(OH)", "space_group": "Pmn2_1", "property": "relaxed structure and ground state", "method": {"name": "SCAN", "program": "VASP 6.6.1", "in_general": "The crystal is relaxed with density functional theory in VASP, a plane-wave PAW code, using SCAN, a meta-GGA functional, with spin. DFT starts from a learned potential's guess (PET-MAD or PET-OMat) where that lies near the starting structure, and from the starting structure too where the guess goes far. A few collinear magnetic orders are tried wherever a moment survives, and the relaxation keeps the starting symmetry unless such an order lowers it. All this is at 0 K, for perfectly ordered crystals, without zero-point energy, spin–orbit coupling, a Hubbard U or long-range dispersion forces. VASP gives the energies, forces and stresses, and our own optimiser moves the atoms and the cell, with the stress corrected for the finite cutoff."}, "structure": {"cell": {"a": 2.827, "b": 4.212, "c": 4.702}, "sites": [["Al", "2a", 0, 0.2247, 0], ["O", "2a", 0, 0.0011, 0.3416], ["O", "2a", 0, 0.5002, 0.6458], ["H", "2a", 0, 0.3045, 0.517]], "relaxed_in": "SCAN", "starting_structure": "a measured one from the Crystallography Open Database", "before_relaxation": {"space_group": "Pmn2_1", "cell": {"a": 2.832, "b": 4.224, "c": 4.712}, "sites": [["Al", "2a", 0, 0.2251, 0], ["O", "2a", 0, 0.0013, 0.344], ["O", "2a", 0, 0.5008, 0.647], ["H", "2a", 0, 0.3002, 0.5166]]}}, "values": {"volume_Å3_per_atom": 7.0, "density_g_per_cm3": 3.56, "formation_energy_eV_per_atom": -2.518, "band_gap_eV": 6.91, "least_direct_gap_eV": 6.91, "magnetic_order": "none"}, "measured": ["Measured at an unlisted temperature: a = 2.832 Å, b = 4.224 Å and c = 4.712 Å (Komatsu et al., Physics and Chemistry of Minerals 38, 727, 2011; COD 1544547). That crystal was made under high pressure. The relaxed volume is 0.7% smaller. In the measured cell, the relaxed fractional coordinates put every atom within 0.02 Å of its measured place."], "notes_on_the_results": {"notes": ["Relaxed AlO(OH): space group Pmn2_1, 8 atoms in the primitive cell, 7.00 Å³ per atom, 3.56 g/cm³", "Neighbours: Al has 6 O (3 at 1.86, 2 at 1.95 and 1 at 2.03 Å) [AlO₆ octahedron, angles 84 to 99°]. O1 has 1 H at 1.52 Å on another atom and 3 Al at 1.86 Å. O2 has 1 H at 1.02 Å and 3 Al (2 at 1.95 and 1 at 2.03 Å). H has 1 O at 1.02 Å, and faces 1 O at 1.52 Å (O–H···O 177°). The shortest Al–Al distance is 2.83 Å.", "Formation energy: −2.518 eV per atom, from fcc Al (space group Fm-3m), O₂ molecules and H₂ molecules.", "Magnetism: no moments survive from a start with parallel spins.", "Band gap (SCAN): 6.91 eV, direct, at Γ."]}, "run_times": {"this_calculation": ["VASP, SCAN single point, 2 runs (8 atoms): 36 s (90 k-points, spin-polarised, light settings) and 41 s (350 k-points) on 4 vCPUs (Intel Xeon).", "The learned potential PET-OMat, finite-difference Hessian to precondition DFT's relaxation (8 atoms): 12 s on 4 vCPUs (AMD EPYC).", "VASP, SCAN relaxation (8 atoms, 90 k-points, 3 steps): 63 s on 4 vCPUs (Intel Xeon).", "VASP, SCAN single point with band energies (8 atoms, 144 k-points, bands at 210 k-points): 2.1 min on 4 vCPUs (Intel Xeon).", "Together these used 19 vCPU-minutes."]}}